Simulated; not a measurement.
{"formula": "AgAuV2S4", "space_group": "P-3m1", "property": "Bader charges", "method": {"name": "r²SCAN, with Bader's analysis of the density", "program": "our DFT code", "known_error": "In our tests on over 100 crystals, our DFT code's and VASP's mean charges of an element differed by 0.01 e in the median, and by about 0.3 e at most, in perchlorates, where our DFT code's match a calculation with all the electrons."}, "notes": ["Sites are numbered by element in the order of the structure's list, and are given only where an element's atoms differ by 0.05 e or more.", "A Bader charge is not an oxidation state: in a salt it's usually smaller, and in an alloy it also counts how the atoms share the space.", "Our own script averages the atoms' charges, and gives any maximum of the density on a bond between two like atoms of a non-metal or metalloid to those atoms.", "The values leave out spin–orbit coupling.", "The remaining notes are on the crystal's structure and ground state.", "r²SCAN can choose the wrong magnetic order, or give one to a crystal that really has none."], "caution": "The crystal's structure or ground state is in some doubt; see the notes after the results.", "values": {"mean_charges_e": {"Ag": 0.3, "Au": 0.16, "V": 1.43, "S": -0.83}, "charges_of_unlike_sites_e": {"S1": -0.87, "S2": -0.79}, "mean_basin_volumes_Å3": {"Ag": 21.3, "Au": 22.1, "V": 9.2, "S": 19.2}}, "structure": {"cell": {"a": 3.25, "c": 15.154}, "sites": [["Ag", "1a", 0, 0, 0], ["Au", "1b", 0, 0, 0.5], ["V", "2d", "1/3", "2/3", 0.2524], ["S", "2c", 0, 0, 0.1581], ["S", "2c", 0, 0, 0.3465]], "relaxed_in": "r²SCAN", "starting_structure": "a calculated one from the Open Quantum Materials Database"}, "ground_state": {"method": "r²SCAN", "program": "our DFT code", "energy_above_hull_meV_per_atom": 4, "magnetic_order": "antiferromagnetic"}, "notes_on_the_results": {"notes": ["The remaining notes are on the crystal's structure and ground state.", "In its magnetic order, a distortion strains the crystal by up to 0.5% and shifts atoms by up to 0.04 Å, which is averaged out in the structure that is given.", "Calculated moments can open a gap as narrow as this crystal's in one that is really a metal, as r²SCAN's do in TaSe₂, though a real gap may also be wider."]}, "run_times": {"this_property": ["Our DFT code, r²SCAN single point with Bader charges (16 atoms, 486 k-points, spin-polarised): 2.0 min on 16 vCPUs (AMD EPYC)."]}}